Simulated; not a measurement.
{"formula": "CaMn2P2", "space_group": "P-3m1", "property": "surface energy and band edges", "of": {"face": "(0 0 0 1)", "terminations": ["P, with Mn at 0.74 Å beneath it as cut", "Ca, with P at 1.82 Å beneath it as cut"]}, "method": {"name": "r²SCAN on a slab", "program": "dft"}, "notes": ["The cut breaks 21.1 Ca–P (2.95 to 2.97 Å) bonds per nm², for the two new faces together.", "The slab's two sides differ, so its energy and stress are their means, and any pair of numbers is in the order of the terminations.", "The slab is bare and stoichiometric. A learned potential (PET-OMat) chose its cut.", "The remaining notes are on the crystal's structure and ground state.", "r²SCAN can choose the wrong magnetic order, or give one to a crystal that really has none."], "caution": "Some of these results are doubtful; see the notes after them.", "values": {"mean_surface_energy_J_per_m2": null, "ionisation_energy_eV": null, "electron_affinity_eV": null}, "structure": {"cell": {"a": 4.05, "c": 6.836}, "sites": [["Ca", "1a", 0, 0, 0], ["Mn", "2d", "1/3", "2/3", 0.3737], ["P", "2d", "1/3", "2/3", 0.734]], "relaxed_in": "r²SCAN", "starting_structure": "a calculated one from the Materials Project", "slab": {"atoms": 60, "thickness_A": 20.5, "surface_cell": {"a": 7.03, "b": 8.08, "gamma": 90.0}}}, "ground_state": {"method": "r²SCAN", "program": "dft", "energy_above_hull_meV_per_atom": 0, "magnetic_order": "antiferromagnetic"}, "notes_on_the_results": {"notes": ["As cut, the slab has an electric field inside, from a polar cut or from charge that passes between its sides, and it wasn't relaxed. Another termination of this face needn't have one. Such a field tilts a slab's levels, and makes its energy depend on its thickness. So its figures are unreliable, and none is given as a value.", "The remaining notes are on the crystal's structure and ground state.", "In its magnetic order, a distortion strains the crystal by up to 0.3% and shifts atoms by up to 0.03 Å, which is averaged out in the structure that is given.", "Without a U, the gap in r²SCAN of a compound with moments on an open d shell can be several times too narrow."], "on_the_method": {"known_error": "None applies, since it gives no value."}}, "run_times": {"this_property": ["The learned potential PET-OMat, first guess at the structure, which DFT may not use (20 atoms): 9 s on 4 vCPUs (Intel Xeon).", "The learned potential PET-OMat, screening and relaxations of candidate slabs, 4 runs: from 35 s (at most 96 atoms, 1 face) to 2.5 min (at most 96 atoms, 8 faces) on 16 vCPUs (Intel Xeon), summing to 6.4 min.", "r²SCAN relaxation in a fixed cell, 6 runs (spin-polarised, cell with vacuum): from 52 s (40 atoms, 9 k-points, 8 steps) to 2.2 min (120 atoms, 6 k-points, 3 steps) on 16 vCPUs (AMD EPYC), summing to 8.4 min.", "r²SCAN single point, 15 runs (spin-polarised): from 13 s (20 atoms, 80 k-points) to 4.8 min (60 atoms, 56 k-points, cell with vacuum) on 16 vCPUs (AMD EPYC), summing to 22 min.", "r²SCAN single point with band energies, 4 runs (spin-polarised): from 13 s (20 atoms, 50 k-points, bands at 1 k-point) to 6.2 min (120 atoms, 8 k-points, bands at 14 k-points, cell with vacuum) on 16 vCPUs (AMD EPYC), summing to 14 min.", "r²SCAN single point with band energies (20 atoms, 3×3×3 k-mesh, bands at 1 k-point, spin-polarised): 18 s on 4 vCPUs (AMD EPYC).", "HSE06 single point with band energies (20 atoms, 3×3×3 k-mesh, bands at 4 k-points, spin-polarised): 83 s on 16 vCPUs (AMD EPYC).", "HSE06 single point, 2 runs (40 atoms, 6 k-points, spin-polarised, cell with vacuum): 54 to 73 min each on 16 vCPUs (AMD EPYC).", "HSE06 single point (80 atoms, 4 k-points, spin-polarised, cell with vacuum): 2.0 h on 32 vCPUs (AMD EPYC).", "Together these used 111 vCPU-hours.", "These runs were for 4 cuts of its faces together."]}}